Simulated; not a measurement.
{"film": "amorphous In–Ta oxide (In:Ta = 5:1)", "defect": "one added H", "series": "Added H atoms in amorphous In–Ta oxide (In:Ta = 5:1), from site to site", "method": "Plane-wave PAW DFT in our DFT code, at the one k-point (¼, ¼, ¼) and at the film's own fixed lattice. r²SCAN found the structures, with the middle of a smooth cutoff at 330 eV in the searches and then at 540 eV. HSE06, DD-PBE0 and HISS are single points at those structures, at 510 eV. DD-PBE0 has 1/ε∞ = 0.243 of exact exchange, by the film's calculated ε∞, and HISS is a double range-separated hybrid. An even number of electrons was relaxed without spin, and then tested for a lower magnetic state in r²SCAN, but in the hybrids' single points only at saddles with a narrow gap, and where Ta has about a fifth or more of r²SCAN's highest filled level. \"HSE06, relaxed\" is no single point, but has each structure converged again in HSE06. At each charge DFT relaxed starting structures about the site, and for a full shell that stayed there a learned potential proposed more. The lowest form at the site was taken, which needn't be the lowest in the cell. Where hops were searched, it then settled, step by step, into any lower minimum that it reaches with its electrons kept, either over less than 0.2 eV or, if that minimum is no hop away, by a way no higher than its lowest hop. Values are for the settled form unless they say otherwise. No search was made for single electrons on one or two Ta ions, which r²SCAN may not hold. H was searched throughout one sphere, of radius 3.5 Å about an O, so its forms lie at different places. At +1 it's a hydroxyl. At −1 it was searched as H⁻ on metal, and separately as a hydroxyl beside two electrons that metals trap within 4.2 Å of the H, and a level takes the lower of those in each method unless it says otherwise. That second search mostly began by drawing two metals together as the O between them made way, or by making room for a lone pair on any Sn, Sb or Ge. It had no learned potential, hops or settling, so how fast its form arises is unknown, and charge 0 wasn't started from it. A hop moves an O or H by over 1.5 Å to another site, or changes what an H is bonded to. It keeps any trapped electrons at every minimum and saddle on its way, and in r²SCAN has a barrier back of at least 0.15 eV. Its barrier is r²SCAN's highest saddle over the start, with no zero-point energy or correction for images. Where it has several, those within 0.1 eV of that one were tested too, and some lower ones, as where its prefactor is large. Its rate adds the waiting time over any of them that lengthens the wait by a quarter or more in some method. An untested one may still be the slowest. A rate is along that one way, and counts no time in any minimum but the start. A hop's end may fall further. A single hop may be undone, so these aren't the activation energies of diffusion. Climbing-image nudged elastic bands (NEBs) ran towards the likeliest neighbouring minima. A saddle was sought at each hump, and any that converged was relaxed down both sides, until saddles, or NEBs with no hump, joined the two ends, or a few rounds had run. The lowest hops found are given, with each sort of end in turn. Rates are from harmonic transition-state theory with quantum modes and no thermal expansion, times Skodje and Truhlar's tunnelling factor for a parabolic barrier. A prefactor is one saddle's rate divided by exp(−barrier/kT), so it includes the zero-point energy, which the barrier leaves out. Every method's rate has r²SCAN's prefactor, in which any other mode within 15 cm⁻¹ of zero counts as 15. The modes are the whole cell's, at the lower cutoff. Structures and charges are r²SCAN's. A metal counts as bonded to O and to H within 2.65 and 2.45 Å for In and 2.6 and 2.3 Å for Ta. A bond to O is broken or made if it passes that by 0.15 Å on both sides. Coordinates are in Å from the O, the vacant site, the H or the middle of two H.", "film's_making": "The film is modelled by 6 cubic and periodic cells of 160 atoms, with no surface and no hydrogen of their own. They're fully oxidised (In at +3, Ta at +5), so no cation dopes them, and they have no carriers. A learned potential cooled each from a melt, at 30 K/ps from 1,900 to 700 K, at no pressure. Its cations began mixed at random, and cells so small can't show whether they would separate. r²SCAN relaxed the cells to zero pressure, though a cube keeps a shear stress, mostly of 1 to 2 GPa, and aged them: it put a vacancy (neutral, and +2) or a proton at each O, or a hydride beside each metal atom, relaxed, undid that and relaxed again, and kept forms that were over 0.04 eV lower with no O–O or metal–metal bond. A wider search can still find lower ones. A sputtered or ALD film isn't made so, and its structure may differ.", "known_errors": "A random sample of defects was repeated, across some tens of amorphous oxides of In or Sn with various other cations. At the same structures, 55 r²SCAN barriers differed in VASP by 0.04 eV (root mean square; 5% of their mean). Against the RPA at the same structures, 227 barriers differed by 14% of their mean in r²SCAN, 8% in HSE06, 7% in DD-PBE0 and 18% in HISS (root mean squares). On average r²SCAN's were 7% lower, and HISS's 7% higher. The following tests are of the same methods in amorphous In–Ga–Zn oxides, and not in this film. At 34 sites r²SCAN's search was repeated with twice the effort and another seed. Of their 50 lowest barriers, 37 stayed within 0.05 eV. The rest moved by a median of 24%, and three several-fold, mostly as the defect began in another form. At the full cutoff and with opposite finite differences, 12 hops' r²SCAN prefactors moved by 0.08 of a decade (root mean square; 20%), but the harmonic approximation itself wasn't tested. Converged again in cells eight times as large, in r²SCAN at the lower cutoff, 61 barriers moved by 0.10 eV (root mean square; 12% of their mean), and most where the defect rearranges the film widely. Nine more had saddles whose filled level lay over r²SCAN's conduction edge or within 0.3 eV of it, and at least four of those ionised. Even with their electrons kept at the defect, the nine fell by 25% on average (17% in HSE06 at those structures), and two by over 75%. ", "lab_check": "Nothing that this method gives for defects in this film has been checked against measurements. Against six measured amorphous oxides with Sn or Mg, HSE06's gaps were on average 31% too narrow, and HISS's and DD-PBE0's 12 and 15% off (root mean squares). What follows is of the same method in oxides of In, Ga and Zn alone. We found no measurement of single hops in a film, or of H⁻'s, so only H⁺'s long-range diffusion was tested. For H⁺ in crystalline In₂O₃, HSE06's diffusivity at 450 °C was 6 times the measured one, within our bar of 30 times, but its activation energy was 44% (0.21 eV) too high, which misses our bar of 25%. In amorphous InGaZnO₄, HSE06's diffusivity (a geometric mean of eight cells) was off from four measured ones by a factor of 12 (from the logarithms' root mean square), within the bar of 30, being about 12 times too low at 100 °C and 19 times too high at 400. Its activation energy was 54% (0.44 eV) over the slope through those four, which misses the bar of 25%, and the other methods' were 46 to 68% over. The search was widened after the first comparison, in which HSE06 had a factor of 14 and 61%. The four are from one study, by way of a later paper's figure, of films rich in H whose ratio we took to be 1:1:1, and don't lie on one line: deuterium's slope up to 200 °C is 0.89 eV, and H's from 300 °C is 1.29. In crystalline ZnO, where we set no bar as measured slopes disagree, HSE06's diffusivity at 300 °C was about 85 times two measured ones, which traps may lower. Models of films' anneals and transistors' drift that were built on like calculations have missed their tests against measurements.", "cell": {"atoms": "In50 Ta10 O100", "side_Å": 12.94, "film's_density_g/cm³": 7.25}, "site": "cell 5, site 101, an O that was chosen at random, apart from its cell's others", "charges": [{"charge": "+1", "start": {"hydrogen_is": "a hydroxyl", "hydrogen": [{"nearest_O_Å": 0.991, "next_O_Å": 1.79, "between_those_O_Å": 2.78, "nearest_O's_metals": "In at 2.17 Å (5 O), In at 2.19 Å (6 O)", "Bader_charge_e": 0.61}]}, "search": "18 relaxations at neighbouring places, 27 NEBs and 29 saddles", "hops": [{"hop": "the proton moves to another O", "saddles_on_the_way": 2, "at_the_highest": "H turns on its O", "H_moves_Å": [3.42], "film's_change": {"furthest_move": "O by 0.61 Å", "move_over_0.5_Å": "1 O", "bonds_broken": "1 In–O", "bonds_made": "1 In–O"}, "saddle": {"its_unstable_mode_moves_most": "H", "hydrogen": [{"nearest_O_Å": 0.964, "next_O_Å": 2.11, "between_those_O_Å": 2.88, "nearest_O's_metals": "In at 2.14 Å (6 O), In at 2.15 Å (5 O)", "Bader_charge_e": 0.55}], "atoms_within_3.5_Å_of_the_moving_H_xyz": "H 0.00 0.00 0.00; O 0.78 -0.56 -0.09; O -1.35 0.44 1.57; In 2.28 0.69 0.76; In 0.34 -1.74 -1.83; In -2.23 -1.13 0.69; In -0.90 2.34 0.78; O 0.12 2.45 -1.02; O -1.03 -0.26 -2.63; O 0.98 1.58 2.24; O -1.06 -2.78 -0.52; O -2.49 1.99 -0.52; O 1.80 -0.40 -2.89; In -0.44 0.40 3.42", "imaginary_wavenumber_cm⁻¹": 406}, "end": {"hydrogen_is": "a hydroxyl", "hydrogen": [{"nearest_O_Å": 0.983, "next_O_Å": 1.94, "between_those_O_Å": 2.81, "nearest_O's_metals": "In at 2.22 Å (6 O), In at 2.23 Å (5 O), Ta at 2.29 Å (6 O)", "Bader_charge_e": 0.6}]}, "end_over_the_start_eV": {"r²SCAN": 0.19, "HSE06": 0.2, "DD-PBE0": 0.2, "HISS": 0.22}, "barrier_eV": {"r²SCAN": 0.52, "HSE06": 0.45, "DD-PBE0": 0.46, "HISS": 0.39}, "barrier's_range_across_methods": {"eV": 0.13, "percent_of_their_mean": 28}, "zero-point_change_eV": 0.0, "other_saddles_that_slow_it": [{"over_r²SCAN's_highest_eV": {"r²SCAN": -0.09, "HSE06": 0.04, "DD-PBE0": 0.03, "HISS": 0.21}, "imaginary_wavenumber_cm⁻¹": 1065, "zero-point_change_eV": -0.12, "prefactor_THz": {"100 °C": 320.0, "250 °C": 87.0, "400 °C": 46.0}}], "rates": {"100 °C": {"prefactor_THz": 2.7, "log10_of_the_rate_per_second": {"r²SCAN": 5.5, "HSE06": 6.3, "DD-PBE0": 6.3, "HISS": 6.4}, "range_in_decades": 0.9, "H's_rate_over_D's": 1.4}, "250 °C": {"prefactor_THz": 2.9, "log10_of_the_rate_per_second": {"r²SCAN": 7.5, "HSE06": 8.1, "DD-PBE0": 8.0, "HISS": 8.1}, "range_in_decades": 0.6, "H's_rate_over_D's": 1.3}, "400 °C": {"prefactor_THz": 3.2, "log10_of_the_rate_per_second": {"r²SCAN": 8.6, "HSE06": 9.1, "DD-PBE0": 9.0, "HISS": 9.0}, "range_in_decades": 0.4, "H's_rate_over_D's": 1.3}}, "notes": ["Its rates, and H's over D's (in r²SCAN), count the other saddle given too, while the barrier and the prefactor beside them are those of r²SCAN's highest alone. A height over it is from single points at both saddles, as the search left them, with spin tested only at a narrow gap."]}, {"hop": "the proton moves to another O", "saddles_on_the_way": 2, "H_moves_Å": [1.84], "film's_change": {"furthest_move": "O by 0.47 Å", "bonds_broken": "1 In–O", "bonds_made": "2 In–O"}, "saddle": {"its_unstable_mode_moves_most": "H", "hydrogen": [{"nearest_O_Å": 1.211, "next_O_Å": 1.24, "between_those_O_Å": 2.37, "nearest_O's_metals": "In at 2.06 Å (6 O), In at 2.17 Å (6 O), Ta at 2.40 Å (6 O)", "Bader_charge_e": 0.61}], "atoms_within_3.5_Å_of_the_moving_H_xyz": "H 0.00 0.00 0.00; O 0.93 -0.14 -0.76; O -0.67 -0.36 0.98; Ta 0.67 -2.03 0.70; O 1.85 -0.82 1.69; O -0.11 -2.46 -0.99; O 1.12 1.92 1.47; In 2.52 1.08 -0.30; In 0.17 0.69 2.77; O -1.66 2.34 -0.37; In -1.62 1.19 -2.12; In -2.59 -1.20 0.90; In 1.05 -1.42 -2.51; O -3.02 -0.05 -0.97; O -0.48 -0.17 -3.25; In 0.07 3.41 0.30; O -0.44 -2.89 1.88", "imaginary_wavenumber_cm⁻¹": 1023}, "end": {"hydrogen_is": "a hydroxyl", "hydrogen": [{"nearest_O_Å": 0.971, "next_O_Å": 2.09, "between_those_O_Å": 2.66, "nearest_O's_metals": "In at 2.07 Å (6 O), In at 2.17 Å (6 O), Ta at 2.41 Å (6 O)", "Bader_charge_e": 0.59}]}, "end_over_the_start_eV": {"r²SCAN": 0.59, "HSE06": 0.75, "DD-PBE0": 0.74, "HISS": 0.89}, "barrier_eV": {"r²SCAN": 0.84, "HSE06": 1.01, "DD-PBE0": 1.0, "HISS": 1.25}, "barrier's_range_across_methods": {"eV": 0.42, "percent_of_their_mean": 41}, "zero-point_change_eV": -0.16, "rates": {"100 °C": {"prefactor_THz": 1800.0, "log10_of_the_rate_per_second": {"r²SCAN": 4.0, "HSE06": 1.7, "DD-PBE0": 1.8, "HISS": -1.7}, "range_in_decades": 5.6, "H's_rate_over_D's": 4.4}, "250 °C": {"prefactor_THz": 450.0, "log10_of_the_rate_per_second": {"r²SCAN": 6.6, "HSE06": 5.0, "DD-PBE0": 5.0, "HISS": 2.6}, "range_in_decades": 4.0, "H's_rate_over_D's": 2.9}, "400 °C": {"prefactor_THz": 230.0, "log10_of_the_rate_per_second": {"r²SCAN": 8.1, "HSE06": 6.8, "DD-PBE0": 6.9, "HISS": 5.0}, "range_in_decades": 3.1, "H's_rate_over_D's": 2.3}}}, {"hop": "the proton moves to another O", "saddles_on_the_way": 2, "H_moves_Å": [3.52], "film's_change": {"furthest_move": "In by 0.60 Å", "move_over_0.5_Å": "1 In", "bonds_broken": "2 In–O", "bonds_made": "4 In–O"}, "saddle": {"its_unstable_mode_moves_most": "H", "hydrogen": [{"nearest_O_Å": 1.211, "next_O_Å": 1.24, "between_those_O_Å": 2.45, "nearest_O's_metals": "Ta at 2.12 Å (6 O), In at 2.18 Å (5 O), In at 2.23 Å (6 O)", "Bader_charge_e": 0.6}], "atoms_within_3.5_Å_of_the_moving_H_xyz": "H 0.00 0.00 0.00; O 0.69 0.46 -0.88; O -0.80 -0.47 0.82; In -0.97 -0.29 -2.08; O 1.39 -1.96 -0.38; In 0.66 -1.64 1.73; In 1.93 1.70 0.50; O 1.81 0.21 1.94; In -2.02 1.29 1.19; O -0.18 2.43 1.11; O -2.26 1.17 -0.97; Ta 2.19 -0.83 -1.66; O -1.43 -2.16 -1.40; In -2.37 -2.04 0.53; O 0.91 -1.13 -3.13", "imaginary_wavenumber_cm⁻¹": 850}, "end": {"hydrogen_is": "a hydroxyl", "hydrogen": [{"nearest_O_Å": 0.996, "next_O_Å": 1.72, "between_those_O_Å": 2.71, "nearest_O's_metals": "In at 2.12 Å (6 O), In at 2.22 Å (6 O), In at 2.27 Å (6 O)", "Bader_charge_e": 0.6}]}, "end_over_the_start_eV": {"r²SCAN": 0.8, "HSE06": 0.88, "DD-PBE0": 0.88, "HISS": 0.93}, "barrier_eV": {"r²SCAN": 0.98, "HSE06": 1.12, "DD-PBE0": 1.11, "HISS": 1.26}, "barrier's_range_across_methods": {"eV": 0.28, "percent_of_their_mean": 25}, "zero-point_change_eV": -0.14, "rates": {"100 °C": {"prefactor_THz": 260.0, "log10_of_the_rate_per_second": {"r²SCAN": 1.2, "HSE06": -0.7, "DD-PBE0": -0.6, "HISS": -2.6}, "range_in_decades": 3.7, "H's_rate_over_D's": 2.7}, "250 °C": {"prefactor_THz": 93.0, "log10_of_the_rate_per_second": {"r²SCAN": 4.5, "HSE06": 3.2, "DD-PBE0": 3.2, "HISS": 1.9}, "range_in_decades": 2.7, "H's_rate_over_D's": 2.2}, "400 °C": {"prefactor_THz": 54.0, "log10_of_the_rate_per_second": {"r²SCAN": 6.4, "HSE06": 5.4, "DD-PBE0": 5.4, "HISS": 4.3}, "range_in_decades": 2.1, "H's_rate_over_D's": 2.0}}}], "notes": ["At the start, relaxing in HSE06 led to another structure, with a move of 0.5 Å, so that has no value."]}, {"charge": "−1", "start": {"hydrogen_is": "H on metal", "hydrogen": [{"nearest_O_Å": 2.555, "its_metals": "In at 1.96 Å (5 O), In at 2.01 Å (5 O)", "Bader_charge_e": -0.47}]}, "search": "42 relaxations at neighbouring places, 14 NEBs and 20 saddles", "ionising": "It can give electrons to the conduction band, as it becomes a hydroxyl. In r²SCAN the lowest such way found has its top 1.07 eV over the start. That is only an upper bound, and has no rate, since the band lies well over its true edge at this k-point. That way is lower than any hop that was found at this charge, so in r²SCAN it would probably ionise first.", "hops": [{"hop": "H moves among the metals", "saddles_on_the_way": 1, "H_moves_Å": [2.51], "film's_change": {"furthest_move": "In by 0.85 Å", "move_over_0.5_Å": "2 In and 7 O", "bonds_broken": "4 In–O", "bonds_made": "4 In–O"}, "saddle": {"its_unstable_mode_moves_most": "H", "hydrogen": [{"nearest_O_Å": 2.144, "its_metals": "In at 1.77 Å (5 O)", "Bader_charge_e": -0.46}], "atoms_within_3.5_Å_of_the_moving_H_xyz": "H 0.00 0.00 0.00; In 0.32 0.22 1.73; O 0.36 -1.26 -1.70; O 0.70 1.39 -1.67; Ta 1.99 0.03 -1.20; O -0.38 -1.75 1.63; In -1.15 0.07 -2.19; O 2.43 0.28 0.62; O -0.48 2.19 1.20; In -0.83 -2.55 -0.19; O -2.38 -1.25 -0.79; O -2.22 1.44 -0.97; In -0.57 2.92 -0.91", "imaginary_wavenumber_cm⁻¹": 252}, "end": {"hydrogen_is": "H on metal", "hydrogen": [{"nearest_O_Å": 2.077, "its_metals": "Ta at 1.84 Å (6 O), In at 1.86 Å (5 O)", "Bader_charge_e": -0.48}]}, "end_over_the_start_eV": {"r²SCAN": 0.97, "HSE06": 1.06, "DD-PBE0": 1.05, "HISS": 1.16}, "barrier_eV": {"r²SCAN": 1.13, "HSE06": 1.23, "DD-PBE0": 1.22, "HISS": 1.37, "HSE06, relaxed": 1.23}, "barrier's_range_across_methods": {"eV": 0.23, "percent_of_their_mean": 19}, "zero-point_change_eV": -0.04, "rates": {"100 °C": {"prefactor_THz": 19.0, "log10_of_the_rate_per_second": {"r²SCAN": -2.0, "HSE06": -3.3, "DD-PBE0": -3.2, "HISS": -5.2, "HSE06, relaxed": -3.3}, "range_in_decades": 3.2, "H's_rate_over_D's": 0.9}, "250 °C": {"prefactor_THz": 18.0, "log10_of_the_rate_per_second": {"r²SCAN": 2.4, "HSE06": 1.4, "DD-PBE0": 1.5, "HISS": 0.1, "HSE06, relaxed": 1.5}, "range_in_decades": 2.3, "H's_rate_over_D's": 1.0}, "400 °C": {"prefactor_THz": 19.0, "log10_of_the_rate_per_second": {"r²SCAN": 4.8, "HSE06": 4.1, "DD-PBE0": 4.2, "HISS": 3.0, "HSE06, relaxed": 4.1}, "range_in_decades": 1.8, "H's_rate_over_D's": 1.0}}, "notes": ["At the end, relaxing in HSE06 led to another structure, with a move of 0.9 Å, so that has no value."]}, {"hop": "H moves among the metals", "saddles_on_the_way": 2, "H_moves_Å": [3.73], "film's_change": {"furthest_move": "In by 0.90 Å", "move_over_0.5_Å": "2 In and 8 O", "bonds_broken": "4 In–O", "bonds_made": "5 In–O"}, "saddle": {"its_unstable_mode_moves_most": "H", "hydrogen": [{"nearest_O_Å": 2.29, "its_metals": "In at 1.85 Å (5 O), In at 2.14 Å (5 O)", "Bader_charge_e": -0.39}], "atoms_within_3.5_Å_of_the_moving_H_xyz": "H 0.00 0.00 0.00; In -0.47 1.41 -1.11; In -1.26 -0.61 1.62; O -2.24 0.49 -0.06; O 0.68 -0.07 2.21; O 1.13 -2.16 0.00; O 0.80 0.12 -2.38; O 2.66 -0.14 0.07; O -0.65 2.71 0.60; Ta 1.96 -1.42 1.57; In 2.28 -1.19 -1.64; In -0.28 -3.23 -1.16", "imaginary_wavenumber_cm⁻¹": 126}, "end": {"hydrogen_is": "H on metal", "hydrogen": [{"nearest_O_Å": 2.381, "its_metals": "In at 1.83 Å (5 O), In at 1.96 Å (5 O)", "Bader_charge_e": -0.42}]}, "end_over_the_start_eV": {"r²SCAN": 0.48, "HSE06": 0.64, "DD-PBE0": 0.63, "HISS": 0.79}, "barrier_eV": {"r²SCAN": 1.17, "HSE06": 1.28, "DD-PBE0": 1.27, "HISS": 1.4, "HSE06, relaxed": 1.22}, "barrier's_range_across_methods": {"eV": 0.23, "percent_of_their_mean": 18}, "zero-point_change_eV": -0.06, "rates": {"100 °C": {"prefactor_THz": 44.0, "log10_of_the_rate_per_second": {"r²SCAN": -2.2, "HSE06": -3.6, "DD-PBE0": -3.4, "HISS": -5.3, "HSE06, relaxed": -2.8}, "range_in_decades": 3.1, "H's_rate_over_D's": 1.0}, "250 °C": {"prefactor_THz": 37.0, "log10_of_the_rate_per_second": {"r²SCAN": 2.3, "HSE06": 1.3, "DD-PBE0": 1.4, "HISS": 0.0, "HSE06, relaxed": 1.8}, "range_in_decades": 2.2, "H's_rate_over_D's": 1.0}, "400 °C": {"prefactor_THz": 35.0, "log10_of_the_rate_per_second": {"r²SCAN": 4.8, "HSE06": 4.0, "DD-PBE0": 4.1, "HISS": 3.0, "HSE06, relaxed": 4.4}, "range_in_decades": 1.7, "H's_rate_over_D's": 1.0}}, "notes": ["At the end, relaxing in HSE06 led to another structure, with a move of 1.0 Å, so that has no value."]}]}], "note_on_the_runs": "A run of rough relaxations has up to four, with the time of all and the steps of the longest.", "run_times": ["rough r²SCAN relaxations of a search, in our DFT code, 17 runs (161 atoms): 171 to 1,393 s each on 4 vCPUs (AMD EPYC, Intel Xeon).", "rough r²SCAN bands, with their saddles and descents, in our DFT code, 41 runs (161 atoms): 310 to 11,589 s each on 4 vCPUs (AMD EPYC, Intel Xeon).", "r²SCAN saddle search and single point, in our DFT code, 6 runs (161 atoms): 473 to 1,197 s each on 8 vCPUs (Intel Xeon).", "single points in HSE06, DD-PBE0, HISS, with the search for lower states, in our DFT code, 10 runs (161 atoms): 45 to 74 s each on one H100.", "HSE06 saddle search and single point, in our DFT code, 5 runs (161 atoms): 38 to 64 s each on one H100.", "r²SCAN relaxation and single point, in our DFT code, 5 runs (161 atoms): 283 to 1,480 s each on 8 vCPUs (AMD EPYC, Intel Xeon).", "HSE06 relaxation and single point, in our DFT code, 5 runs (161 atoms): 27 to 42 s each on one H100.", "the whole cell's rough r²SCAN force constants, by finite differences, in our DFT code, 8 runs (161 atoms): 186 to 235 s each on one H100.", "single points in r²SCAN, HSE06, DD-PBE0, HISS, with the search for lower states, in our DFT code, 2 runs (161 atoms): 53 s each on one H100."]}